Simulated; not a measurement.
{"formula": "Ba3TiS5", "space_group": "I4/mcm", "property": "point defect", "of": {"defect": "S vacancy", "site": ["S", "4c", 0, 0, 0]}, "method": {"name": "r²SCAN+rVV10 supercell at one k-point, searched from several starting structures in PBEsol, corrected for its size, and set against HSE06's band edges", "program": "VASP 6.6.1, with our DFT code for the band edges and the permittivity, and pydefect 0.10.1 for the correction", "known_error": "Seven anion vacancies' levels were 0.6 eV from measured ones on average; formation energies were 0.5 eV off for Schottky and Frenkel pairs, nearly all in halides, and a like calculation of neutral oxygen vacancies was 0.8 eV off."}, "notes": ["The remaining notes are on the crystal's structure and ground state.", "The gap in r²SCAN+rVV10 is typically 20 to 30% too narrow, by our tests."], "caution": "Some of these results are doubtful; see the notes after them.", "structure": {"cell": {"a": 8.421, "c": 13.869}, "sites": [["Ba", "4a", 0, 0, 0.25], ["Ba", "8h", 0.1612, 0.6612, 0], ["Ti", "4b", 0, 0.5, 0.25], ["S", "4c", 0, 0, 0], ["S", "16l", 0.1492, 0.6492, 0.3478]], "relaxed_in": "r²SCAN+rVV10", "starting_structure": "a measured one from the Crystallography Open Database"}, "values": {"host_band_gap_eV": 2.21, "stable_charges": [2, 1, 0], "further_charges_may_be_stable": true, "transition_levels": [{"charges": "+2/+1", "above_valence_band_eV": 1.92, "below_conduction_band_eV": 0.29}, {"charges": "+1/0", "above_valence_band_eV": 2.17, "below_conduction_band_eV": 0.04, "kind": "probably a shallow donor"}], "formation_energy_with_fermi_level_at_valence_band_top_eV": {"+2": -2.19, "+1": -0.27, "0": 1.89}, "formation_energy_with_fermi_level_in_mid_gap_eV": 0.01, "growth_for_these_energies": {"favours_the_defect": "most", "chemical_potentials_from_elements_at_0_K_eV": {"S": -1.9}, "in_equilibrium_with": ["solid BaS from the Materials Project", "solid TiS from the Materials Project"]}, "opposite_growth": {"chemical_potentials_from_elements_at_0_K_eV": {"S": -0.14}, "in_equilibrium_with": ["solid Ba₂TiS₄ from the Materials Project", "solid BaS₃ from the Materials Project"], "adds_to_formation_energy_eV": 1.77}, "unpaired_electrons": {"+2": 0, "+1": 1, "0": 0}}, "ground_state": {"method": "r²SCAN+rVV10", "program": "our DFT code", "energy_above_hull_meV_per_atom": 0, "magnetic_order": "none"}, "notes_on_the_results": {"notes": ["Charges from +2 to 0 were calculated, in a supercell of 72 atoms whose images lie 11.9 Å apart. There, at one mean-value k-point, away from Γ, VASP relaxed six defect structures with PBEsol, and then, with r²SCAN+rVV10, the best at each charge that the defect held. A relaxation stops, often at its first step in the second functional, once it is predicted to gain under 4 meV more in the first or 8 meV in the second, and that gain is counted. One that runs out of steps may have up to 50 meV left. The size correction (after Kumagai and Oba) uses a static permittivity of 14 to 24 by axis. Of two sites it is on the one that is lowest at a charge of +2, by 1.66 eV in PBEsol. Its other charges were started only there, and on another site its levels may differ.", "Aligned by the mean electrostatic potential, HSE06's valence-band top lies 0.33 eV below r²SCAN+rVV10's, and its conduction-band bottom 0.26 eV above r²SCAN+rVV10's, whose gap is 1.61 eV with the supercell's settings. Unless it is said below, a deep level stays put while those edges move, so its depth changes by that edge's shift.", "At a charge of +1 and 0 the electron has a wide orbital made of the band's own states, so that electron's energy is counted from the conduction-band bottom, and moves with it from r²SCAN to HSE06.", "At a charge of +2, its 6 nearest Ba (at first 3.16 to 3.47 Å away) move about 0.2 Å outwards, and its 8 nearest S (at first 3.84 Å away) move about 0.2 Å inwards. At a charge of +1, with one unpaired electron and 70% of the atoms' spin on eight Ti, its 6 nearest Ba (at first 3.16 to 3.47 Å away) move about 0.2 Å outwards, and its 8 nearest S (at first 3.84 Å away) move about 0.2 Å inwards. At a charge of 0, its 6 nearest Ba (at first 3.16 to 3.47 Å away) move about 0.2 Å outwards, and its 8 nearest S (at first 3.84 Å away) move about 0.2 Å inwards.", "The following capture's numbers are only for information, and aren't settled, since a carrier has a wide orbital, which so small a cell confines. At a charge of +1 the defect can capture a hole from the valence-band top, which frees 1.92 eV. The atoms then move, by 0.8 amu^½ Å in mass-weighted distance, and give 0.14 eV to phonons, so the emission peaks at 1.78 eV. Of that relaxation, 0.12 eV is the correction for the cell's size, mostly for the ions' polarisation beyond it. The motion and its forces are only those within the cell. They relax too little within the cell for the phonons' energy to be told from noise, but by a classical estimate the band is 0.20 eV wide at half its height at 300 K. As it came, that energy is 36 meV, for a Huang–Rhys factor of 4.1, which is only for information. The two states' parabolas cross 5.5 eV up, which is the classical barrier to capture without light. Any error in HSE06's gap passes into these energies.", "No run was made at a negative charge, since the search stops where PBEsol shows no level of the defect's own for more electrons, so such a state isn't ruled out.", "With the Fermi level less than 1.10 eV above the valence-band top its energy is below zero, so it would form until it had pushed the Fermi level back.", "The level (+1/0) is probably shallow, since nearly all of its depth is the correction for the cell's size."]}, "run_times": {"this_property": ["Our DFT code, r²SCAN single point, 2 runs (18 atoms): 11 s (3×3×3 k-mesh) and 15 s (75 k-points) on 4 vCPUs (AMD EPYC).", "Our DFT code, r²SCAN single point with band energies (18 atoms, 3×3×3 k-mesh, bands at 38 k-points): 11 s on 16 vCPUs (AMD EPYC).", "Our DFT code, r²SCAN single point with band energies, 2 runs (18 atoms): 17 s (75 k-points, bands at 4 k-points) and 19 s (3×3×3 k-mesh, bands at 17 k-points) on 4 vCPUs (AMD EPYC).", "Our DFT code, HSE06 single point with band energies (18 atoms, 3×3×3 k-mesh, bands at 3 k-points): 1.9 min on 16 vCPUs (AMD EPYC).", "Our DFT code, r²SCAN DFPT Γ-point phonons, permittivity and Born charges with their ground state (18 atoms, 32 k-points, further k-points of its own for the field's response): 56 s on 16 vCPUs (AMD EPYC).", "pydefect, finite-size charge corrections, 8 runs: 2 to 3 s each on 4 vCPUs (Intel Xeon), summing to 17 s.", "Its runs, timed or not, include those on the perfect crystal, and any on an element, but not those behind its hull of competing phases."]}}